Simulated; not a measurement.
{"formula": "LuCm3V4O16", "space_group": "C222", "property": "electric field gradients and quadrupole couplings", "method": {"name": "r²SCAN", "program": "dft", "known_error": "In our tests on 74 crystals, none a known magnet or with a U, 83 quadrupole couplings lay typically 10% from the measured ones, but small ones can be far off, and in four salts with nearly degenerate d orbitals Fe's Mössbauer splittings were mostly 1.6 to 3 times too large."}, "notes": ["The gradients are for atoms at rest. Vzz is the tensor's principal value of largest size. A coupling is the size of eQVzz/h, for the isotope's tabulated quadrupole moment Q (Stone, IAEA, INDC(NDS)-0833, 2021). A site's number counts its element's sites in the structure's order.", "Spin–orbit coupling is left out, which can move the gradients at and beside Lu and Cm. In our tests it moved some heavy elements' by next to nothing, and Bi's in Bi₂Se₃ by over half.", "The gradients are those of the magnetic state, whose order, uneven filling of the orbitals or slight distortion can give a site a gradient or an asymmetry that the structure's symmetry forbids. Where it makes a site's atoms differ, the largest is given. An NQR line leaves out the hyperfine field of that order, which would split it.", "The remaining notes are on the crystal's structure and ground state.", "Nearly all the compounds of Cm from which the hull is built are copies of like elements' compounds, so a missing competing phase is likelier than usual.", "The gap in r²SCAN is typically 20 to 30% too narrow, by our tests.", "With spin–orbit coupling a gap in r²SCAN is usually too narrow, so it needn't be nearer the real one than the gap without.", "r²SCAN can choose the wrong magnetic order, or give one to a crystal that really has none."], "caution": "Some of these results are doubtful; see the notes after them.", "structure": {"cell": {"a": 6.365, "b": 10.205, "c": 10.245}, "sites": [["Lu", "2a", 0, 0, 0], ["Cm", "2c", 0.5, 0, 0.5], ["Cm", "4k", 0.25, 0.25, 0.246], ["V", "2b", 0, 0.5, 0], ["V", "2d", 0, 0, 0.5], ["V", "4k", 0.25, 0.25, 0.7587], ["O", "8l", 0.0816, 0.1557, 0.8495], ["O", "8l", 0.0816, 0.3407, 0.6654], ["O", "8l", 0.1705, 0.0916, 0.4092], ["O", "8l", 0.1755, 0.4107, 0.0895]], "relaxed_in": "r²SCAN", "starting_structure": "a guess, made by putting other elements into another crystal's structure, with its cell estimated from like compounds, by learned potentials and a fit to DFT's volumes"}, "values": {"sites": {"Lu": {"Vzz_1e21_V_per_m2": 10.9, "asymmetry": 0.32, "isotope": "175Lu", "quadrupole_coupling_size_MHz": 916, "highest_NQR_line_MHz": 194}, "Cm1": {"Vzz_1e21_V_per_m2": null}, "Cm2": {"Vzz_1e21_V_per_m2": null}, "V1": {"Vzz_1e21_V_per_m2": -5.19, "asymmetry": 0.07, "Vzz_axis": "along a", "isotope": "51V", "quadrupole_coupling_size_MHz": 6.52, "highest_NQR_line_MHz": 1.4}, "V2": {"Vzz_1e21_V_per_m2": -3.98, "asymmetry": 0.08, "Vzz_axis": "along a", "isotope": "51V", "quadrupole_coupling_size_MHz": 5.01, "highest_NQR_line_MHz": 1.07}, "V3": {"Vzz_1e21_V_per_m2": -3.04, "asymmetry": 0.01, "Vzz_axis": "at 55° to its shortest bond (to O)", "isotope": "51V", "quadrupole_coupling_size_MHz": 3.82, "highest_NQR_line_MHz": 0.819}, "O1": {"Vzz_1e21_V_per_m2": 2.09, "asymmetry": 0.83, "isotope": "17O", "quadrupole_coupling_size_MHz": 1.29, "highest_NQR_line_MHz": 0.352}, "O2": {"Vzz_1e21_V_per_m2": 2.06, "asymmetry": 0.77, "isotope": "17O", "quadrupole_coupling_size_MHz": 1.28, "highest_NQR_line_MHz": 0.351}, "O3": {"Vzz_1e21_V_per_m2": 1.91, "asymmetry": 0.83, "isotope": "17O", "quadrupole_coupling_size_MHz": 1.18, "highest_NQR_line_MHz": 0.321}, "O4": {"Vzz_1e21_V_per_m2": 2.09, "asymmetry": 0.68, "isotope": "17O", "quadrupole_coupling_size_MHz": 1.29, "highest_NQR_line_MHz": 0.361}}}, "ground_state": {"method": "r²SCAN", "program": "dft", "energy_above_hull_meV_per_atom": 6, "magnetic_order": "ferrimagnetic", "kind_of_order_is_decided_in_this_method": false}, "notes_on_the_results": {"notes": ["In 10²¹ V/m², Vzz comes out as −6.25 (asymmetry 0.13) at Cm1 and +17.7 (asymmetry 0.01) at Cm2. That isn't given as a value, since the f shell may be partly filled, and this calculation can't be relied on for which of its orbitals are filled.", "By Löwdin's projections, V1's d orbitals hold 3.26 electrons, and dxy + dx²−y² − (dxz + dyz)/2 − dz² is −0.02, with z along the axis of Vzz; V2's d orbitals hold 3.27 electrons, and dxy + dx²−y² − (dxz + dyz)/2 − dz² is −0.02, with z along the axis of Vzz; V3's d orbitals hold 3.27 electrons, and dxy + dx²−y² − (dxz + dyz)/2 − dz² is −0.01, with z along the axis of Vzz. These counts move charge from anions to cations, so they compare only between sites with like neighbours, and to about 0.03 electron. A positive imbalance makes Vzz more positive, but uneven p orbitals, which aren't counted, often outweigh it.", "Where the asymmetry is near 1, Vzz's sign and axis say little.", "The remaining notes are on the crystal's structure and ground state.", "The magnetic order is undecided, since the lowest states are too close to rank with confidence."]}, "run_times": {"this_property": ["r²SCAN single point with electric field gradients (24 atoms, 120 k-points, spin-polarised): 2.8 min on 16 vCPUs (Intel Xeon).", "r²SCAN single point (24 atoms, 120 k-points, spin-polarised): 2.5 min on 16 vCPUs (Intel Xeon).", "Together these used 84 vCPU-minutes."]}}